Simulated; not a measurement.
{"fragment": "CH3C(O)NC", "formula": "C3H3NO", "face": "Cu(111)", "about": "Part of a network of reactions for the thermal atomic layer deposition of Cu on itself. The slab was cut from the crystal at rev-vdW-DF2's lattice (a = 3.608 Å), and is 6.2 Å thick, with its lowest 50% of atoms held. In rev-vdW-DF2's tests of this slab with Cl, CO and an adatom, a finer k-mesh than the energies' moved an energy of adsorption by up to 0.02 eV (1.4%), a wider cell (where the site was the same) by 0.03 eV (2.2%), and more held layers by 0.04 eV (3.0%), where the percentages are of those energies' mean size.", "method": "Plane-wave PAW DFT. rev-vdW-DF2 made the structures and vibrations, from starts that learned potentials proposed, and r²SCAN+rVV10, optB88-vdW and RPBE are single points on those structures. optB88-vdW is close kin to rev-vdW-DF2, so their agreement shows little, and RPBE has no dispersion, so it binds large fragments too weakly. A star marks what is adsorbed. Each fragment is alone in its cell on a clean face, where a film that grows is crowded and rough. Energies are electronic, with no zero-point energy unless they say so. The slab is Cu64, with its lowest 32 atoms held, in a cell of 0.90 nm² by 25 Å, with a dipole correction. Its k-mesh is 2×2 shifted for structures and 4×4 shifted for energies, which are extrapolated from a Gaussian smearing of 0.2 eV. Each energy had a search for lower electronic states. rev-vdW-DF2's also tested for a magnet, and the other methods have spin only where it found one. Free molecules and solids were relaxed in rev-vdW-DF2 too, in cells and meshes of their own, and each method has one cutoff for them and the slab. Atoms count as bonded within 1.22 times the sum of their covalent radii plus 0.1 Å, and hollows of different stacking aren't told apart. Wavenumbers are with the slab held still, so by the reduced mass the stretch of a bond to one of its atoms is too low, by up to about half where that atom is much the lighter.", "search": "The learned potential PET-MAD relaxed 112 starts, which were made by docking it at random sites. It then tried 96 changes to the lowest. Another learned potential relaxed 144 more starts. DFT relaxed 2 of the proposed structures.", "known_errors": ["Against 9 binding energies of H, O and small molecules on Ru, Rh and Ir, derived from measurements, the mean absolute error was 0.33 eV (29% of the mean size) in rev-vdW-DF2, 0.49 (43%) in r²SCAN+rVV10, 0.33 (29%) in optB88-vdW and 0.29 (25%) in RPBE. In rev-vdW-DF2, all of them were too strong. RPBE's error is mostly that of NH₃ and two alkanes, which it binds too weakly or not at all. In rev-vdW-DF2, 7 differences between them of over 0.2 eV (0.61 on average) were 25% off, and 100% had the right sign. So rev-vdW-DF2 missed our pass mark (0.2 eV and 25%, with differences under 50% off and 85% right in sign). Trends between faces are barely tested. No measured case had a halogen, a precursor or a large ligand, or was on Mo or a compound.", "A random 75 early fragments were searched again, about three times as hard and from another seed. In rev-vdW-DF2 that found a state over 0.1 eV lower (3% of a mean formation energy) in 6 of them, by at most 0.8 eV. The larger ones among them had had about 50 to 65 starts on PET-MAD, where later ones have 112."], "formation_energy_eV": {"reaction": "3 CH4(g) + NH3(g) + H2O(g) → CH3C(O)NC* + 7 H2(g)", "rev-vdW-DF2": 4.85, "r²SCAN+rVV10": 5.21, "optB88-vdW": 4.72, "RPBE": 6.09, "range": "1.37 eV, 26% of their mean size (0.49 eV without RPBE)", "signs": "agree"}, "in_rev-vdW-DF2": {"bonded": "C to 3 Cu; O to 1 Cu", "bonds_to_the_slab_Å": {"C1–Cu(s)": [1.96, 1.98, 2.0], "O8–Cu(s)": [2.05]}, "own_bonds_Å": {"C1–N2": 1.27, "N2–C3": 1.37, "C3–C4": 1.5, "C4–H5": 1.1, "C4–H6": 1.1, "C4–H7": 1.09, "C3–O8": 1.26}, "bader_charge_e": -0.64, "bader_charges_e": {"C1": 0.29, "N2": -1.24, "C3": 1.29, "C4": 0.03, "H5": 0.04, "H6": 0.04, "H7": 0.03, "O8": -1.13}, "work_function_eV": {"clean": 5.02, "with_it": 4.35}, "d_band_centre_of_the_bonded_atoms_when_clean_eV": -2.44, "largest_move_of_a_slab_atom_Å": 0.16, "wavenumbers_cm-1": "37i 45 98 105 171 180 243 308 372 490 553 609 835 995 1009 1218 1345 1420 1423 1431 1551 2955 3012 3066", "structure_Å": "C1 0.00 0.00 1.32; N2 -0.39 -0.20 2.51; C3 -1.50 -0.86 2.97; C4 -1.65 -0.99 4.45; H5 -1.68 -2.05 4.71; H6 -2.61 -0.55 4.76; H7 -0.83 -0.50 4.98; O8 -2.37 -1.34 2.20; Cu(s) 0.13 -1.45 -0.03; Cu(s) -1.20 0.88 -0.02; Cu(s) 1.36 0.82 0.16; Cu(s) -2.45 -1.40 0.16"}, "run_times": ["a search for a fragment's poses with the learned potential PET-MAD (72 atoms): 961 s on 16 vCPUs (Intel Xeon).", "relaxations with a learned potential, and not DFT (72 atoms): 30 s on one shared H100.", "rev-vdW-DF2 relaxation of a slab, 3 runs (64 to 72 atoms): 33 to 152 s each on 16 vCPUs (AMD EPYC, Intel Xeon).", "rev-vdW-DF2 single point on a slab, with a search for lower electronic states, 3 runs (64 to 72 atoms): 22 to 434 s each on 16 vCPUs (AMD EPYC, Intel Xeon).", "r²SCAN+rVV10 single point on a slab, with a search for lower electronic states, 2 runs (64 to 72 atoms): 210 to 441 s each on 16 vCPUs (AMD EPYC, Intel Xeon).", "optB88-vdW single point on a slab, with a search for lower electronic states, 2 runs (64 to 72 atoms): 73 to 83 s each on 16 vCPUs (AMD EPYC, Intel Xeon).", "RPBE single point on a slab, with a search for lower electronic states, 2 runs (64 to 72 atoms): 50 s each on 16 vCPUs (AMD EPYC).", "rev-vdW-DF2 force constants of an adsorbate by finite differences in the DFT code, 2 runs (72 atoms): 319 to 954 s each on 16 vCPUs (AMD EPYC, Intel Xeon)."]}